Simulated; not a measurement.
{"formula": "Sc5Ge3", "space_group": "I4/mcm", "property": "plasma frequency and Fermi velocity", "method": {"name": "r²SCAN", "program": "The DFT code and BoltzTraP2 26.3.1", "known_error": "In our tests on 28 metals, its plasma frequencies missed the measured ones by 13% in the median and were mostly too high, most of all in the magnets Fe and FeSn, at 1.7 and 2.6 times the measured."}, "notes": ["BoltzTraP2 interpolated the bands from 180 irreducible k-points. The sums over the Fermi surface are at 300 K, without spin–orbit coupling. The plasma frequency is Drude's, unscreened. All electrons are taken to have one mean free path λ, which isn't calculated. Correlations that make electrons heavier are left out.", "These are the figures of the magnetic order that is given, and can change much with that order."], "caution": "The crystal's structure or ground state is in some doubt; see the notes after the results.", "structure": {"cell": {"a": 7.21, "c": 12.445}, "sites": [["Sc", "4c", 0, 0, 0], ["Sc", "16l", 0.1601, 0.6601, 0.147], ["Ge", "4a", 0, 0, 0.25], ["Ge", "8h", 0.3586, 0.8586, 0]], "relaxed_in": "r²SCAN", "starting_structure": "a calculated one from the Alexandria database"}, "values": {"plasma_frequency_eV": 1.92, "rms_fermi_velocity_1e5_m_per_s": 2.03, "resistivity_times_mean_free_path_1e-16_ohm_m2": 31.4, "lowest_plasma_frequency_eV": 1.69, "highest_plasma_frequency_eV": 2.02, "resistivity_times_mean_free_path_along_best_axis_1e-16_ohm_m2": 28.5, "resistivity_times_mean_free_path_along_worst_axis_1e-16_ohm_m2": 39.5, "spin_polarisation_of_current_percent": 13}, "ground_state": {"method": "r²SCAN", "program": "dft", "energy_above_hull_meV_per_atom": 90, "magnetic_order": "ferromagnetic", "kind_of_order_is_decided_in_this_method": false}, "notes_on_the_results": {"notes": ["The plasma frequency is 2.02 eV in the ab plane and 1.69 along c, with a root mean square of 1.92.", "The resistivity times λ is 28.5 × 10⁻¹⁶ Ω m² in the ab plane and 39.5 along c, with a harmonic mean of 31.4.", "The mean plasma frequency is 1.44 eV for the majority spin and 1.26 eV for the minority spin, which add in squares. In these sums the two spins have 0.57 and 0.13 states per eV and atom, with root-mean-square velocities of 1.69 and 3.13 × 10⁵ m/s. With one relaxation time, the current's spin polarisation is 13%, in favour of the majority spin.", "The remaining notes are on the crystal's structure and ground state.", "The crystal lies 90 meV per atom above another structure of this formula, one from the Materials Project in space group P6_3/mcm.", "The magnetic order is undecided, since a rougher run with opposed spins, which are slight within the atomic spheres, ended near or below parallel spins and wasn't followed up. DFT often gives a metal weak moments that the real one lacks, so this one's may not be real."]}, "run_times": {"this_property": ["r²SCAN single point with band energies, 5 runs (16 atoms, 288 k-points, spin-polarised): from 25 s (bands at 30 k-points) to 76 s (bands at 320 k-points) on 16 vCPUs (AMD EPYC), summing to 4.1 min.", "BoltzTraP2, band interpolation and Boltzmann transport, 3 runs (16 atoms, 20 bands): from 6 s (30 irreducible k-points) to 7 s (180 irreducible k-points) on 4 vCPUs (Intel Xeon), summing to 19 s.", "Together these used 67 vCPU-minutes."]}}